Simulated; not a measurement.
{"formula": "C12H10Cl2HgN2", "space_group": "P-1", "property": "relaxed structure and formation energy", "method": {"name": "r²SCAN+rVV10", "program": "dft", "known_error": "On molecular and organic crystals with hydrogen in our tests, none with a Hubbard U, it put 14 formation energies 0.1 eV per atom below their measured enthalpies, and made volumes 5% too small, on average. Its competing phases and elements may have used any of our builds. Put on one zero, their energies agreed within 0.13 meV per atom in nine of ten, but about one magnetic run in fifty ended in another state."}, "notes": ["The values with spin–orbit coupling rest on a further run, with no atom moved. All the others leave it out.", "The hull is built from a list of measured and predicted phases of these elements, in the same method. Most of those were relaxed by a learned potential and then loosely by DFT, which in a few left the potential's cell as it was.", "The formation energy leaves out zero-point energy, which matters with so much hydrogen.", "The cohesive energy is relative to free atoms, and not to free molecules.", "An organic compound can lie far above the hull and still keep, since its bonds change only over high barriers.", "The groups are judged by their atoms' distances, and leave out bonds to metals.", "A label such as N1 counts that element's sites, in the structure's order.", "Our list of phases has no other structure of this formula, so none was compared.", "In a crystal of molecules, the gap in r²SCAN+rVV10 was typically 35 to 45% narrower than by G₀W₀ in our tests."], "structure": {"cell": {"a": 7.805, "b": 8.504, "c": 9.912, "alpha": 106.16, "beta": 102.5, "gamma": 99.5}, "sites": [["N", "2i", 0.1921, 0.234, 0.1122], ["N", "2i", 0.2925, 0.0145, 0.8946], ["H", "2i", 0.0624, 0.3748, 0.4157], ["H", "2i", 0.0938, 0.0921, 0.4304], ["H", "2i", 0.1279, 0.4571, 0.2067], ["H", "2i", 0.1829, 0.8992, 0.2294], ["H", "2i", 0.2545, 0.8417, 1.0057], ["H", "2i", 0.3137, 0.0822, 0.6595], ["H", "2i", 0.3502, 0.6977, 0.8624], ["H", "2i", 0.3601, 0.8915, 0.4368], ["H", "2i", 0.3963, 0.5137, 0.6447], ["H", "2i", 0.4033, 0.61, 0.4286], ["Hg", "2i", 0.2774, 0.3103, 0.9242], ["C", "2i", 0.1045, 0.2888, 0.3333], ["C", "2i", 0.1219, 0.1316, 0.3409], ["C", "2i", 0.1405, 0.3354, 0.2164], ["C", "2i", 0.1723, 0.025, 0.2305], ["C", "2i", 0.2073, 0.0806, 0.1175], ["C", "2i", 0.2553, 0.9678, 0.9992], ["C", "2i", 0.3289, 0.904, 0.7757], ["C", "2i", 0.3335, 0.9578, 0.6552], ["C", "2i", 0.3534, 0.7431, 0.7708], ["C", "2i", 0.3593, 0.8512, 0.531], ["C", "2i", 0.3809, 0.6385, 0.6469], ["C", "2i", 0.3839, 0.6919, 0.5266], ["Cl", "2i", 0.0729, 0.3206, 0.7045], ["Cl", "2i", 0.3971, 0.629, 0.12]], "relaxed_in": "r²SCAN+rVV10", "before_relaxation": {"source": "a measured one from the Crystallography Open Database", "space_group": "P-1", "cell": {"a": 8.058, "b": 8.744, "c": 9.867, "alpha": 105.8, "beta": 100.49, "gamma": 99.5}, "sites": [["N", "2i", 0.2023, 0.2392, 0.1056], ["N", "2i", 0.291, 0.0151, 0.8872], ["H", "2i", 0.0783, 0.3718, 0.3998], ["H", "2i", 0.0876, 0.1105, 0.407], ["H", "2i", 0.1402, 0.4425, 0.2014], ["H", "2i", 0.1784, 0.9363, 0.2304], ["H", "2i", 0.2569, 0.8683, 0.9972], ["H", "2i", 0.3113, 0.0495, 0.6433], ["H", "2i", 0.3455, 0.7132, 0.8476], ["H", "2i", 0.361, 0.873, 0.4404], ["H", "2i", 0.4072, 0.5484, 0.649], ["H", "2i", 0.4097, 0.6247, 0.4469], ["Hg", "2i", 0.2915, 0.3075, 0.9146], ["C", "2i", 0.1097, 0.2983, 0.3266], ["C", "2i", 0.1179, 0.144, 0.3313], ["C", "2i", 0.15, 0.3404, 0.2088], ["C", "2i", 0.1699, 0.0397, 0.226], ["C", "2i", 0.2096, 0.0904, 0.1129], ["C", "2i", 0.2548, 0.9733, 0.9939], ["C", "2i", 0.3279, 0.9031, 0.769], ["C", "2i", 0.3301, 0.9479, 0.6451], ["C", "2i", 0.3522, 0.7484, 0.7675], ["C", "2i", 0.3602, 0.8427, 0.5237], ["C", "2i", 0.3857, 0.6494, 0.6481], ["C", "2i", 0.3883, 0.6953, 0.5277], ["Cl", "2i", 0.0743, 0.3235, 0.721], ["Cl", "2i", 0.4015, 0.6364, 0.1148]]}}, "values": {"formation_energy_eV_per_atom": -0.08, "energy_above_hull_meV_per_atom": 258, "cohesive_energy_eV_per_atom": 4.85, "band_gap_eV": 2.24, "gap_is_direct": false, "least_direct_gap_eV": 2.26, "density_g_per_cm3": 2.52, "volume_Å3_per_atom": 11.09, "magnetic_order": "none", "formation_energy_with_spin_orbit_eV_per_atom": -0.079, "band_gap_with_spin_orbit_eV": 2.24, "least_direct_gap_with_spin_orbit_eV": 2.26, "covalent_groups_of_non_metals_per_formula_unit": {"C12H10N2": 1}, "dimensions_of_bonding": 0, "is_polar": false, "nearest_neighbours_Å": {"H–C": 1.08, "N–C": 1.28, "N–Hg": 2.32, "Hg–Cl": 2.44, "H–Cl": 2.66}, "neighbours": {"N1 and N2": "2 C at 1.28 to 1.40 Å (120 to 122° apart) and 1 Hg at 2.32 to 2.48 Å", "H1, H2, H3, H4, H5, H6, H7, H8, H9 and H10": "1 C at 1.08 to 1.09 Å", "Hg": "2 N at 2.32 and 2.48 Å and 3 Cl (1 at 2.44, 1 at 2.66 and 1 at 2.73 Å) [distorted HgN₂Cl₃ square pyramid]", "C1, C2, C4, C8, C9, C10, C11 and C12": "1 H at 1.08 Å and 2 C at 1.38 to 1.40 Å (C–C–C 119 to 120°)", "C3 and C6": "1 H at 1.08 to 1.09 Å, 1 N at 1.28 to 1.33 Å and 1 C at 1.39 to 1.46 Å (N–C–C 122°)", "C5 and C7": "1 N at 1.34 to 1.40 Å and 2 C at 1.39 to 1.46 Å", "Cl1": "1 Hg at 2.44 Å", "Cl2": "1 H at 2.66 Å (bonded to another atom) and 2 Hg at 2.66 and 2.73 Å (Hg–Cl–Hg 96°)"}, "lowest_mixture_of_other_formulas": [{"formula": "NH4Cl", "space_group": "P-43m", "share_of_atoms": 0.444, "formation_energy_eV_per_atom": -0.706, "structure_is_from": "the Materials Project"}, {"formula": "C", "share_of_atoms": 0.426}, {"formula": "CH4", "space_group": "I-43m", "share_of_atoms": 0.093, "formation_energy_eV_per_atom": -0.258, "structure_is_from": "the Materials Project"}, {"formula": "Hg", "share_of_atoms": 0.037}], "energy_above_that_mixture_meV_per_atom": 258}, "measured": ["Measured at 298 K: a = 8.058 Å, b = 8.744 Å, c = 9.867 Å, α = 105.80°, β = 100.49° and γ = 99.50° (Zeitschrift für Kristallographie - New Crystal Structures 225, 717, 2010; COD 8102842). The relaxed volume is 6.5% smaller. In the measured cell, the relaxed fractional coordinates put every atom but H within 0.17 Å of its measured place, and every H within 0.33 Å. A measured place of H is often rough, above all where it was found with X-rays, which hardly see H and put it too near the atom that it is bonded to."], "notes_on_the_results": {"notes": ["DFT reaches this structure both by itself and after a learned potential has taken the relaxation's first steps. No distortion of lower symmetry was looked for, except any that an order of spins or orbitals brings, so the crystal may be unstable against one.", "Its volume ends 7% smaller than in the measured structure from which it began. The calculation leaves out thermal and zero-point expansion.", "Through its 2 N and 3 Cl, Hg shares an edge with 1 Hg. That count leaves out C.", "The strongest bonds, judged by their lengths, form separate Hg₂C₂₄N₄H₂₀Cl₄ groups, and the shortest contact between those is H–H at 2.17 Å. Between atoms other than H it is C–C at 3.30 Å.", "The formation energy is relative to N₂ molecules, H₂ molecules, solid Hg, graphite and Cl₂ molecules.", "No moments survive from a start with parallel spins.", "The band gap is indirect, from a point near k = (0.33, 0.2, −0.25) to the zone-boundary point k = (0.5, −0.5, 0.5). At their nearest, the two edges' k-points lie 0.29 Å⁻¹ apart. The least direct gap lies at the zone-boundary point k = (0.5, 0, 0). Here k is in the reciprocal axes of the conventional cell."]}, "run_times": {"relaxation_and_ground_state": ["The learned potential PET-MAD, first guess at the structure, which DFT may not use (54 atoms): 26 s on 4 vCPUs (Intel Xeon).", "r²SCAN+rVV10 single point, 3 runs (54 atoms): from 7 s (12 k-points) to 15 s (18 k-points, spin-polarised) on 16 vCPUs (AMD EPYC), summing to 35 s.", "r²SCAN+rVV10 relaxation, 5 runs (54 atoms): from 12 s (18 k-points, 2 steps) to 36 s (18 k-points, 15 steps) on 16 vCPUs (AMD EPYC), summing to 1.9 min.", "r²SCAN+rVV10 single point with band energies, 2 runs (54 atoms, 18 k-points): 20 s (bands at 46 k-points) and 31 s (bands at 108 k-points) on 16 vCPUs (AMD EPYC).", "r²SCAN+rVV10+SOC single point with band energies (54 atoms, 12 k-points, bands at 14 k-points): 20 s on 16 vCPUs (AMD EPYC).", "Together these used 60 vCPU-minutes."]}}